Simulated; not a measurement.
{"series": "Permittivity and gap: rutile TiO₂ with 1 M for Ti in 8 formula units, as a (110) film at +2% biaxial strain", "what_changes": "M", "about": "These values are gathered from the members' own records, and the series may have further members that aren't given here. A pair of members is compared in the methods that have both. The methods disagree on it if two put it in opposite orders, each by more than any stated margin, and it's otherwise too close to tell if one is within that margin. Signs are counted likewise. A percentage is null where the mean size is within the margin. Agreement between methods doesn't show that they're right.", "quantities": [{"quantity": "1000 over the static permittivity normal to the film", "methods_and_checks": ["DFT in VASP at 0 K, in small ordered cells, from structures that the learned potential PET-MAD proposed. Each functional has its own relaxations. A ferroelectric cell's permittivity is that of one frozen domain. So a dopant or strain that makes it more polar can lower it here, and yet raise it at room temperature, by bringing the Curie point nearer. No such permittivity has a check against measurements. Of the checks against measurements that bear on such cells, r²SCAN+rVV10 passed 1 and missed 4, as the members' records say. It missed the check of changes with doping and alloying. A doped cell is one arrangement in one shape of cell, either of which can decide the sign of a change. Undoped rutile TiO₂ is much too soft here. Its permittivity in r²SCAN+rVV10 is about 270 along a and 440 along c, against a measured 90 and 167 at room temperature, and 115 and 251 at 4 K (Samara and Peercy). So it probably turns polar too readily with strain or dopants. In PBEsol even the stress-free crystal distorts, by its vibration at (½, ½, ¼), which the real one doesn't."], "agreement": {"margin": 0.4, "all methods": {"on_each_pair's_order": {"agree": 3, "disagree": 4, "too_close_to_tell": 3}}}}, {"quantity": "1000 over the mean static permittivity"}, {"quantity": "the permittivity between fields of ±1 MV/cm normal to the film", "methods_and_checks": ["DFT in VASP at 0 K, in small ordered cells, from structures that the learned potential PET-MAD proposed. Each functional has its own relaxations. Of the checks against measurements that bear on such cells, r²SCAN+rVV10 passed none and missed 1, as the members' records say. A doped cell is one arrangement in one shape of cell, either of which can decide the sign of a change."], "agreement": {"margin": 5.5, "all methods": {"on_each_pair's_order": {"agree": 7, "disagree": 0, "too_close_to_tell": 3}}}}, {"quantity": "the gap, in eV", "methods_and_checks": ["DFT in VASP at 0 K, in small ordered cells, from structures that the learned potential PET-MAD proposed. Each functional has its own relaxations, but for the hybrids and any G₀W₀, which are on the r²SCAN+rVV10 structures. Of the checks against measurements that bear on such cells, HSE06 passed 1 and missed none, as the members' records say. A doped cell is one arrangement in one shape of cell, either of which can decide the sign of a change."], "agreement": {"margin": 0.02, "all methods": {"on_each_pair's_order": {"agree": 8, "disagree": 0, "too_close_to_tell": 2}}}}]}